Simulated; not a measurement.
{"formula": "Nb2O5", "space_group": "C2/c", "property": "point defect", "of": {"defect": "Nb vacancy"}, "method": {"name": "HSE06 supercell at one k-point, with the atoms relaxed from where r²SCAN left them after a search in PBEsol, and corrected for its size, with r²SCAN's changes of energy in a larger supercell of 168 atoms", "program": "VASP 6.6.1, with our DFT code for the band gap and the permittivities, and pydefect 0.10.1 for the correction", "known_error": "This sort of defect wasn't checked systematically, but donors' levels deeper than 0.1 eV were 0.3 eV from measured ones on average, and anion vacancies' 0.5 eV; those tests had no larger supercell and no relaxation in the hybrid."}, "notes": ["Charges from +3 to −5 were calculated, in a supercell of 70 atoms whose images lie 9.7 Å apart. There, at one mean-value k-point, away from Γ, VASP relaxed 94 defect structures with PBEsol, and then, with r²SCAN, the best at each charge that the defect held. A relaxation stops, often at its first step in the second functional, once it is predicted to gain under 4 meV more in the first or 8 meV in the second, and that gain is counted. One that runs out of steps may have up to 50 meV left. The size correction (after Kumagai and Oba) uses a static permittivity of 17 to 58 by axis.", "Each charge's spin was chosen at a k-point that splits degenerate levels, and in PBEsol unless another came close there, so a higher one may be the true one. Only the nearest neighbours are listed, so longer bonds may be left out.", "In such a compound of Nb, HSE06's gap may be too wide as well as too narrow, and the levels' depths err with it.", "The remaining notes are on the crystal's structure and ground state.", "In a wide-gap oxide of Ti, V, Nb, Ta, Mo or W, the gap in r²SCAN is typically 0 to 15% below the measured edge of absorption, by our tests."], "caution": "Some of these results are doubtful; see the notes after them.", "values": {"host_band_gap_eV": 4.1, "stable_charges": [3, 2, 0, -1, -5], "further_charges_may_be_stable": true, "transition_levels": [{"charges": "+3/+2", "above_valence_band_eV": 0.9, "below_conduction_band_eV": 3.2}, {"charges": "+2/0", "above_valence_band_eV": 1.51, "below_conduction_band_eV": 2.59}, {"charges": "0/-1", "above_valence_band_eV": 1.68, "below_conduction_band_eV": 2.42}, {"charges": "-1/-5", "above_valence_band_eV": 2.36, "below_conduction_band_eV": 1.74}]}, "structure": {"cell": {"a": 12.795, "b": 4.893, "c": 5.579, "beta": 104.56}, "sites": [["Nb", "8f", 0.1403, 0.2423, 0.251], ["O", "4e", 0, 0.1058, 0.25], ["O", "8f", 0.1099, 0.4453, 0.9733], ["O", "8f", 0.2055, 0.07, 0.6281]], "relaxed_in": "r²SCAN", "starting_structure": "a measured one from the Crystallography Open Database"}, "ground_state": {"method": "r²SCAN", "program": "our DFT code", "energy_above_hull_meV_per_atom": 0, "magnetic_order": "none"}, "notes_on_the_results": {"notes": ["VASP then relaxed the perfect cell and nine of the defect's structures in HSE06, on the same lattice. The perfect cell's atoms moved by up to 0.05 Å, which gained 0.19 eV, and the defect's structures were given the same moves beforehand. The valence-band top is the perfect cell's highest level, moved by r²SCAN's step from its k-point to the true top. The gap of 4.10 eV is HSE06's by our DFT code on r²SCAN's structure, plus the 0.03 eV by which relaxing widened it at the cell's k-point.", "With r²SCAN, VASP also relaxed the states that are stable or nearly so in a larger supercell, of 168 atoms whose images lie 12.8 Å apart, and corrected them likewise. That changed their energies by +0.43 eV at +3, +0.26 eV at +2, +0.10 eV at +1, +0.04 eV at 0, +0.05 eV at −1, +0.11 eV at −2, +0.22 eV at −3 and +0.53 eV at −5. HSE06 wasn't run in that cell, and its energies at those charges are given the same changes. A still larger cell might move a level by up to as much again, either way.", "As the Fermi level rises through the gap, the defect's charge goes from +3 to +2, then 0, then −1, then −5. (+3/+2) lies 0.90 eV above the valence-band top and 3.20 eV below the conduction-band bottom. (+2/0) lies 1.51 eV above the valence-band top and 2.59 eV below the conduction-band bottom. It takes more than one electron at once, but there the charge +1 lies 0.08 eV higher, so near that a negative U isn't shown. (0/−1) lies 1.68 eV above the valence-band top and 2.42 eV below the conduction-band bottom. (−1/−5) lies 2.36 eV above the valence-band top and 1.74 eV below the conduction-band bottom. It takes more than one electron at once (negative U), and there the charge −2 lies 0.33 eV higher, −3 lies 0.56 eV higher and −4 lies 0.31 eV higher.", "Counting from the valence-band top, the study from r²SCAN's energies, in HSE06's gap of 4.07 eV on r²SCAN's structure, has (+3/+2) at 1.20 eV; (+2/0) at 1.38 eV; (0/−1) at 1.64 eV; (−1/−5) at 2.24 eV.", "At a charge of −5, its 5 nearest O (at first 1.78 to 2.12 Å away) move about 0.15 Å outwards. At a charge of −1, with two unpaired electrons and 96% of the atoms' spin on two O, one O atom nearby moves 1.4 Å towards the site, and then has 1 O at 1.21 Å. At a charge of 0, with one unpaired electron and 94% of the atoms' spin on three O, one O atom nearby moves 2.1 Å, into the empty site, and then has 2 O at 1.33 Å. At a charge of +2, with three unpaired electrons and 82% of the atoms' spin on three O, one O atom nearby moves 1.3 Å towards the site, and then has 1 O at 1.22 Å, while one other O atom moves 0.9 Å, and 4 atoms have between them formed 2 O–O bonds of 1.22 to 1.30 Å. At a charge of +3, one O atom nearby moves 1.7 Å, into the empty site, and then has 1 O at 1.25 Å, while 2 other O atoms move 1.0 to 1.4 Å, and 5 atoms have between them formed 3 O–O bonds of 1.25 to 1.49 Å.", "At a charge of −3 it can rearrange, but the best such structure that was found misses being stable by 0.56 eV where it comes nearest: one O atom nearby moves 1.8 Å, and then has 1 O at 1.42 Å.", "The defect's own relaxation in HSE06 gained 0.13 eV at +3, 0.17 eV at +2, 0.15 eV at +1, 0.09 eV at 0, 0.09 eV at −1, 0.05 eV at −2, 0.07 eV at −3, 0.10 eV at −4 and 0.04 eV at −5.", "The following capture's numbers are only for information, and aren't settled, since one of its two states isn't counted as stable. At a charge of −4 the defect can capture an electron from the conduction-band bottom, which frees 2.05 eV. The atoms then move, by 3.4 amu^½ Å in mass-weighted distance, and give 2.08 eV to phonons, which is more than that, so it gives off no light. Of that relaxation, 0.45 eV is the correction for the cell's size, mostly for the ions' polarisation beyond it. The motion and its forces are only those within the cell. By the forces that set off that motion, the phonons' mean energy is 66 meV, and so the Huang–Rhys factor is 32. The two states' parabolas cross 0.00 eV up, which is the classical barrier to capture without light. Any error in HSE06's gap passes into these energies. This capture is at the level (−4/−5), 2.05 eV above the valence-band top and 2.05 eV below the conduction-band bottom. That isn't among the levels above, since the state at a charge of −4 misses being stable by 0.31 eV where it comes nearest. In that state, with one unpaired electron and 75% of the atoms' spin on one O, its 5 nearest O (at first 1.78 to 2.12 Å away) move about 0.15 Å outwards.", "At a charge of −3 or above, the vacancy's holes can bond the anions around it in many ways. So further starting structures brought those anions together, or moved one towards the empty site. The most promising new structures, if any, were also relaxed in r²SCAN, and count where it finds them clearly lower. A still lower one isn't ruled out. At a charge of −5 the correction for the cell's size is 1.9 eV. It takes the charge as a point, and hasn't been tested here at so high a charge, so what rests on that state is less sure than usual."]}, "run_times": {"this_property": ["Our DFT code, r²SCAN single point (14 atoms, 60 k-points): 4 s on 4 vCPUs (AMD EPYC).", "Our DFT code, HSE06 single point with band energies (14 atoms, 36 k-points, bands at 7 k-points): 54 s on 16 vCPUs (AMD EPYC).", "Our DFT code, r²SCAN single point with band energies (14 atoms, 120 k-points, bands at 4 k-points): 5 s on 4 vCPUs (AMD EPYC).", "Our DFT code, r²SCAN DFPT Γ-point phonons, permittivity and Born charges with their ground state (14 atoms, 60 k-points, further k-points of its own for the field's response): 16 s on 16 vCPUs (AMD EPYC).", "pydefect, finite-size charge corrections, 129 runs: 2 to 6 s each on 4 vCPUs, summing to 5.7 min.", "Its runs, timed or not, include those on the perfect crystal, and the semilocal search for the defect's structures."]}}